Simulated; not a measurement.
{"formula": "KH", "space_group": "Fm-3m", "property": "point defect", "of": {"defect": "interstitial Li"}, "method": {"name": "DD-RSH-CAM supercell at one k-point, with the atoms held where r²SCAN left them after a search in PBEsol, and corrected for its size", "program": "VASP 6.6.1, with our DFT code for the band gap and the permittivities, and pydefect 0.10.1 for the correction", "known_error": "This sort of defect wasn't checked systematically, but donors' levels deeper than 0.1 eV were 0.4 eV from measured ones on average, and anion vacancies' 0.2 eV."}, "notes": ["Charges from +1 to −1 were calculated, in a supercell of 54 atoms whose images lie 12.0 Å apart. There, at one mean-value k-point, away from Γ, VASP relaxed four defect structures with PBEsol, and then, with r²SCAN, the best at each charge that the defect held. A relaxation stops, often at its first step in the second functional, once it is predicted to gain under 4 meV more in the first or 8 meV in the second, and that gain is counted. One that runs out of steps may have up to 50 meV left. The size correction (after Kumagai and Oba) uses a static permittivity of 7.1.", "Only its likeliest places were calculated, so a lower one may have been missed. Only the nearest neighbours are listed, so longer bonds may be left out.", "A shallow level's depth isn't the hybrid's own, since the model takes its mass and permittivity from the study in r²SCAN.", "The remaining notes are on the crystal's structure and ground state.", "The gap in r²SCAN is typically 20 to 30% too narrow, by our tests."], "caution": "Some of these results are doubtful; see the notes after them.", "structure": {"cell": {"a": 5.658}, "sites": [["K", "4a", 0, 0, 0], ["H", "4b", 0.5, 0.5, 0.5]], "relaxed_in": "r²SCAN", "starting_structure": "a measured one from the Crystallography Open Database"}, "values": {"host_band_gap_eV": 6.46, "stable_charges": [1, 0], "transition_levels": [{"charges": "+1/0", "above_valence_band_eV": 6.32, "below_conduction_band_eV": 0.14, "kind": "shallow donor"}]}, "ground_state": {"method": "r²SCAN", "program": "our DFT code", "energy_above_hull_meV_per_atom": 0, "magnetic_order": "none"}, "repeats": [{"of": "the study of a defect in DD-RSH-CAM", "report": ["Our DFT code repeated one DD-RSH-CAM run for each charge that counts, on the structure that was picked from VASP's runs, with its own PAW files. Counting from the valence-band top, it has (+1/0) shallow, about 0.14 eV from the conduction-band bottom by a hydrogen-like model (shallow, about 0.14 eV from the conduction-band bottom by a hydrogen-like model). VASP's values are in brackets. Any hydrogen-like estimate comes from our DFT code's own mass. The gap, the step from the supercell's k-point to the true valence-band top and the permittivity weren't repeated. Our DFT code's orbitals weren't examined, so VASP's runs decide which states count. A shallow level is a hydrogen-like estimate, and the search for a deeper state wasn't repeated.", "VASP finds no acceptor level, and the states that our DFT code repeated give none.", "The repeat doesn't remove any doubt that the notes give."], "run_times": {"this_calculation": ["Our DFT code, DD-RSH-CAM single point, 2 runs (1 k-point): 91 s (54 atoms) and 93 s (55 atoms, charged cell) on 16 vCPUs (AMD EPYC).", "pydefect, finite-size charge corrections: 2 s on 4 vCPUs (Intel Xeon).", "Our DFT code, r²SCAN single point with band energies (2 atoms, 7×7×7 k-mesh, bands at 26 k-points): 3 s on 4 vCPUs (Intel Xeon).", "Together these used 49 vCPU-minutes."]}}], "notes_on_the_results": {"notes": ["VASP then ran DD-RSH-CAM on two of the defect's structures and on the perfect cell, with the atoms held. Those are the states that were stable in r²SCAN or might become so, and the hybrid hasn't tested any other charge. The valence-band top is the perfect cell's highest level, moved by r²SCAN's step from its k-point to the true top, and the gap of 6.5 eV is DD-RSH-CAM's by our DFT code. DD-RSH-CAM's share of exact exchange falls from 100% at short range to 39% at long range, which is the inverse of the crystal's electronic permittivity, and is half way between at 0.4 Å.", "As the Fermi level rises through the gap, the defect's charge goes from +1 to 0. (+1/0) is shallow: no deeper state of its electron was found, and a hydrogen-like model with a calculated band mass of 0.52 free-electron masses binds it by roughly 0.14 eV. No negative state was found to be stable in the gap.", "Counting from the valence-band top, the study from r²SCAN's energies, in HSE06's gap of 4.5 eV, has (+1/0) shallow, about 0.14 eV from the conduction-band bottom by a hydrogen-like model.", "At a charge of +1, it has 4 H at 1.96 Å.", "In DD-RSH-CAM some of the charge is in a band at a charge of 0, so that state is left out.", "These further numbers aren't settled. A state at a charge of 0 isn't counted, since some of the charge is in a band. If it is counted, then by DD-RSH-CAM's own states, at +1 and 0, (+1/0) lies 0.76 eV below the conduction-band bottom. The energy of so spread an electron depends on the cell. At its one k-point, the perfect crystal's lowest empty level lies 0.22 eV above the conduction-band bottom, and the electron gains up to 0.64 eV by exchange with itself.", "The remaining notes are on the crystal's structure and ground state.", "Learned potentials relaxed some other structures of this formula and put them higher, and DFT didn't calculate them, so one may still be lower."]}, "run_times": {"this_property": ["Our DFT code, r²SCAN DFPT permittivity and Born charges with their ground state (2 atoms, 6×6×6 k-mesh, further k-points of its own for the field's response): 8 s on 4 vCPUs (AMD EPYC).", "Our DFT code, RPA@r²SCAN dielectric matrix at one q-point with its ground state (2 atoms, 2×2×2 k-mesh, 406 empty bands, 150 eV screening cutoff): 3 s on 4 vCPUs (AMD EPYC).", "Our DFT code, DD-RSH-CAM single point (2 atoms, 5×5×5 k-mesh): 4 s on 16 vCPUs (AMD EPYC).", "Our DFT code, DD-RSH-CAM's screened stand-in single point with band energies (2 atoms, 5×5×5 k-mesh, bands at 1 k-point): 11 s on 16 vCPUs (AMD EPYC).", "Our DFT code, r²SCAN single point, 2 runs (2 atoms): 2 s (9×9×9 k-mesh) and 4 s (6×6×6 k-mesh) on 4 vCPUs.", "Our DFT code, HSE06 single point with band energies (2 atoms, 5×5×5 k-mesh, bands at 1 k-point): 2 s on 16 vCPUs (Intel Xeon).", "Our DFT code, r²SCAN single point with band energies (2 atoms, 7×7×7 k-mesh, bands at 4 k-points): 6 s on 4 vCPUs (Intel Xeon).", "Our DFT code, r²SCAN DFPT Γ-point phonons, permittivity and Born charges with their ground state (2 atoms, 6×6×6 k-mesh, further k-points of its own for the field's response): 10 s on 4 vCPUs (Intel Xeon).", "pydefect, finite-size charge corrections, 5 runs: 2 s each on 4 vCPUs, summing to 10 s.", "Its runs, timed or not, include those on the perfect crystal, and the semilocal search for the defect's structures."]}}